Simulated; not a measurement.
{"formula": "Ga4Sb3As", "space_group": "I-42m", "property": "lattice thermal conductivity", "of": {"temperature_K": 600}, "method": {"name": "the phonons' Boltzmann equation with three-phonon, four-phonon and isotope scattering, and wave-like tunnelling between branches, on forces from r²SCAN+rVV10", "program": "The DFT code, phono3py 4.13 and FourPhonon 1.3, with our own scripts for the force constants", "known_error": "In our test of r²SCAN near 300 K on 44 crystals that are bonded in three dimensions, it lay typically 13% above single crystals' measured values and 50% above polycrystals', and one in ten was off by a factor of 2."}, "notes": ["Sb and As are ordered here on sites with like surroundings, over which a real sample may mix them at random. The conductivity is the ordered model's. Scattering by disorder is left out, so the disordered alloy's may be several times lower, above all where it mixes unlike masses.", "The conductivity is a mean over directions, for the perfect lattice as it is at 0 K, whether or not that survives to this temperature.", "The force constants were fitted to the forces in 140 randomly displaced supercells, with Born charges found by perturbation theory with r²SCAN.", "The strongest bonds set the cubic forces' share, which says little of a loosely held atom.", "The carriers' medians are weighted by the heat that each mode carries, and that of the free path needn't be the product of the other two. These medians follow whichever modes still carry the heat, so more scattering can raise them.", "Branches are counted from the lowest at each wavevector.", "The phonons' mesh has 1,210 wavevectors, and a listed mode's share of the heat is that of all its equivalent wavevectors together. The modes nearest Γ also stand for the longer waves that the mesh misses, so their shares, and those of the lowest frequencies, depend on the mesh. The four-phonon rates are sampled at random, so the lifetime and share of a mode that is scattered mostly that way can be far off.", "Tunnelling between branches is in the conductivity, and is left out of the shares of the heat and of the medians. Tunnelling isn't calculated again for any figure in grains, with one isotope or without four-phonon scattering.", "The grains' walls are taken to scatter every phonon.", "Wavevectors q are in the reciprocal axes of the conventional cell.", "The values leave out spin–orbit coupling.", "The remaining notes are on the crystal's structure and ground state.", "Without spin–orbit coupling, a narrow gap in r²SCAN+rVV10 of a compound of Sb, Te, Hg or Tl can be too wide as well as too narrow.", "With spin–orbit coupling a gap in r²SCAN+rVV10 is usually too narrow, so it needn't be nearer the real one than the gap without."], "structure": {"cell": {"a": 5.991, "c": 11.97}, "sites": [["Ga", "8i", 0.2371, 0.2371, 0.3794], ["Sb", "2a", 0, 0, 0], ["Sb", "4d", 0, 0.5, 0.25], ["As", "2b", 0, 0, 0.5]], "relaxed_in": "r²SCAN+rVV10", "starting_structure": "a calculated one from the Open Quantum Materials Database"}, "values": {"conductivity_W_per_m_K": 9.7, "conductivity_by_axis_W_per_m_K": {"a": 10, "b": 10, "c": 8.8}, "isotopically_pure_conductivity_W_per_m_K": 9.8, "conductivity_in_100_nm_grains_W_per_m_K": 4.8, "lattice_thermal_diffusivity_mm2_per_s": 6.4, "isochoric_heat_capacity_MJ_per_m3_K": 1.52, "heat_carriers": {"median_free_path_nm": 110, "median_speed_km_per_s": 2.3, "median_lifetime_ps": 48, "percent_of_heat_capacity_that_carries_half_the_heat": 1.2}, "frequency_below_which_heat_is_carried_cm-1": {"50%": 41, "90%": 96}, "percent_of_heat_by_frequency_cm-1": {"0 to 20": 11, "20 to 40": 36, "40 to 60": 26, "60 to 80": 12, "80 to 100": 6, "100 to 120": 5, "over 120": 4}, "percent_of_heat_by_branch": {"1": 28, "2": 25, "3": 20, "4": 2, "5": 3, "6": 4, "7 to 24": 17}, "modes_that_carry_the_most_heat": [{"branch": 3, "at": "q = (1/11, 0, 1/5)", "equivalent_wavevectors": 8, "frequency_cm-1": 34, "speed_km_per_s": 4.3, "lifetime_ps": 88, "percent_of_heat": 3.5}, {"branch": 3, "at": "q = (1/11, 0, 0)", "equivalent_wavevectors": 4, "frequency_cm-1": 21, "speed_km_per_s": 4.1, "lifetime_ps": 170, "percent_of_heat": 3.3}, {"branch": 2, "at": "q = (1/11, 0, 0)", "equivalent_wavevectors": 4, "frequency_cm-1": 14, "speed_km_per_s": 2.7, "lifetime_ps": 330, "percent_of_heat": 2.9}, {"branch": 1, "at": "q = (1/11, 0, 0)", "equivalent_wavevectors": 4, "frequency_cm-1": 14, "speed_km_per_s": 2.8, "lifetime_ps": 280, "percent_of_heat": 2.5}, {"branch": 1, "at": "q = (1/11, 0, 1/5)", "equivalent_wavevectors": 8, "frequency_cm-1": 15, "speed_km_per_s": 2.0, "lifetime_ps": 270, "percent_of_heat": 2.4}, {"branch": 3, "at": "q = (1/11, 1/11, 0)", "equivalent_wavevectors": 4, "frequency_cm-1": 32, "speed_km_per_s": 4.3, "lifetime_ps": 110, "percent_of_heat": 2.2}, {"branch": 3, "at": "q = (0, 0, 1/5)", "equivalent_wavevectors": 2, "frequency_cm-1": 23, "speed_km_per_s": 4.1, "lifetime_ps": 180, "percent_of_heat": 2.0}, {"branch": 2, "at": "q = (1/11, 0, 1/5)", "equivalent_wavevectors": 8, "frequency_cm-1": 21, "speed_km_per_s": 2.8, "lifetime_ps": 120, "percent_of_heat": 1.9}], "heat_capacity_weighted_anharmonic_linewidth_percent_of_frequency": 1.3, "cubic_forces_at_classical_thermal_displacements_percent_of_harmonic": 24, "four_phonon_percent_of_heat_carrying_phonons_scattering": 20, "tunnelling_percent_of_conductivity": 2}, "ground_state": {"method": "r²SCAN+rVV10", "program": "dft", "energy_above_hull_meV_per_atom": 15, "magnetic_order": "none"}, "notes_on_the_results": {"notes": ["The conductivity would be 27% higher without four-phonon scattering, and unchanged in the relaxation-time approximation.", "Our own correction for the longest sound waves, which phono3py's mesh samples poorly, gives 11% of the conductivity.", "A separate calculation of its harmonic spectrum, by frozen waves, found no imaginary mode at its own wavevectors."]}, "run_times": {"this_property": ["Drawing of randomly displaced supercells: 1 s on 4 vCPUs (AMD EPYC).", "r²SCAN+rVV10 single point, 116 runs: from 7 s (24 atoms, 18 k-points) to 20 s (40 atoms, 16 k-points) on 16 vCPUs (AMD EPYC), summing to 21 min.", "r²SCAN+rVV10 single point, 28 runs (24 atoms): from 9 s (9 k-points) to 26 s (12 k-points) on 4 vCPUs (AMD EPYC), summing to 8.2 min.", "r²SCAN DFPT permittivity and Born charges with their ground state (8 atoms, 200 k-points, further k-points of its own for the field's response): 71 s on 16 vCPUs (AMD EPYC).", "phono3py and FourPhonon, phonon Boltzmann transport with three-phonon scattering and randomly sampled four-phonon processes, after a fit of force constants to given forces (8 atoms, 1,210 three-phonon q-points): 2.8 min on 16 vCPUs (Intel Xeon).", "Together these used 7.3 vCPU-hours."]}}